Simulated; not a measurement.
{"formula": "Mg3Fe2O7", "space_group": "Cmc2_1", "property": "magnetic ground state among collinear orders", "method": {"name": "r²SCAN+U (U = 2.5 eV on Fe)", "program": "dft", "known_error": "On oxides and halides with a U in our tests, it told rightly whether a magnet has a net moment or is an antiferromagnet in 158 of 184, missed measured ordered moments by 0.3 μB on average, and gave an order to 10 of 11 that really have none. Its competing phases and elements may have used one too. Put on one zero, their energies agreed within 0.13 meV per atom in nine of ten, but about one magnetic run in fifty ended in another state."}, "notes": ["The moments are spins alone, and a site's is that within a sphere whose radius is about 0.4 of its atom's shortest bond.", "A label such as O1 counts that element's sites, in the structure's order.", "In our tests on oxides, the gap in r²SCAN with a U missed measured ones by 0.5 eV on average, and was about as often too wide as too narrow."], "caution": "Some of these results are doubtful; see the notes after them.", "values": {"magnetic_order": "antiferromagnetic", "kind_of_order_is_decided_in_this_method": true, "net_moment_μB_per_formula_unit": 0.0, "site_moments_μB": {"Fe": [3.31, -3.31], "O1": [0.04, -0.04], "O3": [0.06, -0.06]}, "list_of_orders": [{"order": "the ground state's order (spins opposed in none of the Fe–Fe pairs at 3.60 Å, none at 3.68 Å, all at 3.70 Å and half at 5.62 Å)", "energy_meV_per_magnetic_atom": -8.5}, {"order": "spins opposed in all of the Fe–Fe pairs at 3.60 Å, none at 3.68 Å, all at 3.70 Å and half at 5.62 Å", "energy_meV_per_magnetic_atom": -6.0}, {"order": "spins opposed in all of the Fe–Fe pairs at 3.60 Å, none at 3.68 Å, none at 3.70 Å and none at 5.62 Å", "energy_meV_per_magnetic_atom": -0.4}, {"order": "parallel spins", "energy_meV_per_magnetic_atom": 0}, {"order": "spins opposed in none of the Fe–Fe pairs at 3.60 Å, all at 3.68 Å, none at 3.70 Å and half at 5.62 Å", "energy_meV_per_magnetic_atom": 25}]}, "structure": {"cell": {"a": 17.212, "b": 5.037, "c": 5.397}, "sites": [["Mg", "4a", 0, 0.2392, 0], ["Mg", "8b", 0.1912, 0.2436, 0.1574], ["Fe", "8b", 0.1047, 0.248, 0.579], ["O", "4a", 0, 0.378, 0.6278], ["O", "8b", 0.0783, 0.0613, 0.2384], ["O", "8b", 0.1324, 0.4535, 0.8868], ["O", "8b", 0.2056, 0.129, 0.528]], "relaxed_in": "r²SCAN+U (U = 2.5 eV on Fe)", "starting_structure": "a calculated one from the Alexandria database"}, "ground_state": {"method": "r²SCAN+U", "program": "dft", "energy_above_hull_meV_per_atom": 103}, "notes_on_the_results": {"notes": ["By their coarse meshes of k-points, the list's energies can be several meV off.", "Spins are parallel out to 3.60 Å, and opposed in all of the Fe–Fe pairs at 3.68 Å and in none at 3.70 Å. The pairs that O bridges at over 140° are Fe–O–Fe at 3.70 Å (143°), all parallel.", "This is the lowest state found from 20 collinear starts. The list's distances and energies, per Fe, are from rougher runs with fewer k-points, on the structure relaxed from parallel spins. With the two compared states relaxed and with the full k-points, this state lies 14.1 meV per Fe below parallel spins. The list leaves out further states, from +1.1 up.", "The electrons with a U may settle in several states, and this is the lowest that a search found in this cell."]}}